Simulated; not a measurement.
{"formula": "C20H20N2O6", "space_group": "P-1", "property": "spin–orbit splittings at the band edges", "method": {"name": "r²SCAN with spin–orbit coupling", "program": "dft", "known_error": "In our tests on 11 semiconductors with no atom heavier than tellurium, r²SCAN's split-off energies were typically 5% under the measured ones (in Carrier and Wei, arXiv:cond-mat/0403409), while its gaps are usually too narrow, and its spin splittings have had only one test against measurement (Sakano et al., arXiv:1205.3005)."}, "notes": ["The bands, and so the gap, were made self-consistent with spin–orbit coupling, with no atom moved.", "The crystal has an inversion, which with time reversal keeps every level twofold, so no band's spins are split.", "Coordinates of k are in the reciprocal axes of the conventional cell.", "The remaining notes are on the crystal's structure and ground state.", "In a crystal of molecules, the gap in r²SCAN+rVV10 was typically 35 to 45% narrower than by G₀W₀ in our tests."], "structure": {"cell": {"a": 3.669, "b": 10.542, "c": 10.846, "alpha": 99.23, "beta": 92.89, "gamma": 92.78}, "sites": [["C", "2i", -0.0058, 0.259, 0.1348], ["C", "2i", 0.0019, 0.1275, 0.0642], ["C", "2i", 0.0362, 0.501, 0.7221], ["C", "2i", 0.1012, 0.9766, 0.8779], ["C", "2i", 0.105, 0.1028, 0.9398], ["C", "2i", 0.1002, 0.3953, 0.3254], ["C", "2i", 0.1441, 0.6406, 0.9193], ["C", "2i", 0.1619, 0.5204, 0.847], ["C", "2i", 0.35, 0.1799, 0.7646], ["C", "2i", 0.4078, 0.8367, 0.5248], ["H", "2i", -0.038, 0.5914, 0.338], ["H", "2i", 0.1297, 0.1419, 0.6946], ["H", "2i", 0.1901, 0.9565, 0.7836], ["H", "2i", 0.2083, 0.4038, 0.4215], ["H", "2i", 0.2714, 0.4423, 0.8886], ["H", "2i", 0.2429, 0.659, 0.0162], ["H", "2i", 0.2801, 0.9109, 0.4788], ["H", "2i", 0.2766, 0.1839, 0.3241], ["H", "2i", 0.4614, 0.2713, 0.7443], ["H", "2i", 0.4369, 0.8891, 0.239], ["O", "2i", 0.2156, 0.2056, 0.8865], ["O", "2i", 0.363, 0.7226, 0.4827], ["O", "2i", 0.3937, 0.1121, 0.3742], ["N", "2i", 0.1123, 0.2787, 0.2565]], "relaxed_in": "r²SCAN+rVV10", "starting_structure": "a measured one from the Crystallography Open Database"}, "values": {"r²SCAN_gap_without_the_coupling_eV": 2.17, "r²SCAN_gap_with_the_coupling_eV": 2.17, "valence_top_at": "zone-boundary point k = (0, 0.5, 0)", "conduction_bottom_at": "zone-boundary point k = (0.5, −0.5, 0)", "valence_spin_splitting_meV": 0, "valence_spin_splitting_coefficient_α_eV_Å": 0, "conduction_spin_splitting_meV": 0, "conduction_spin_splitting_coefficient_α_eV_Å": 0}, "ground_state": {"method": "r²SCAN+rVV10", "program": "dft", "energy_above_hull_meV_per_atom": 215, "magnetic_order": "none"}, "notes_on_the_results": {"notes": ["Without the coupling, neither edge is a threefold level that lies clear of the other bands, so no split-off energy is given.", "The remaining notes are on the crystal's structure and ground state.", "Its volume ends 6% smaller than in the measured structure from which it began. The calculation leaves out thermal and zero-point expansion."]}, "run_times": {"this_property": ["r²SCAN single point, 2 runs (48 atoms): 7 s (24 k-points) and 12 s (108 k-points) on 16 vCPUs (AMD EPYC).", "r²SCAN single point with band energies, 3 runs (48 atoms, 24 k-points): from 10 s (bands at 59 k-points) to 38 s (bands at 123 k-points) on 16 vCPUs, summing to 58 s.", "r²SCAN+SOC single point with band energies (48 atoms, 24 k-points, with a search for the band edges over many further k-points): 18 s on 16 vCPUs (AMD EPYC).", "Together these used 25 vCPU-minutes."]}}